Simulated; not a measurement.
{"formula": "TiC5H5Cl3", "space_group": "P2_1/m", "property": "Bader charges", "method": {"name": "r²SCAN+rVV10, with Bader's analysis of the density", "program": "our DFT code", "known_error": "In our tests on over 100 crystals, our DFT code's and VASP's mean charges of an element differed by 0.01 e in the median, and by about 0.3 e at most, in perchlorates, where our DFT code's match a calculation with all the electrons."}, "notes": ["A Bader charge is not an oxidation state: in a salt it's usually smaller, and in an alloy it also counts how the atoms share the space.", "Our own script averages the atoms' charges, and gives any maximum of the density on a bond between two like atoms of a non-metal or metalloid to those atoms.", "The remaining notes are on the crystal's structure and ground state.", "In a crystal of molecules, the gap in r²SCAN+rVV10 was typically 35 to 45% narrower than by G₀W₀ in our tests."], "structure": {"cell": {"a": 6.52, "b": 10.371, "c": 6.459, "beta": 117.09}, "sites": [["Ti", "2e", 0.02, 0.25, 0.1491], ["C", "2e", 0.6342, 0.25, 0.8658], ["C", "4f", 0.277, 0.682, 0.7655], ["C", "4f", 0.3305, 0.6398, 0.9932], ["H", "2e", 0.594, 0.25, 0.6844], ["H", "4f", 0.2328, 0.6207, 0.6162], ["H", "4f", 0.3339, 0.5408, 0.0471], ["Cl", "2e", 0.0998, 0.25, 0.8481], ["Cl", "4f", 0.222, 0.0817, 0.3607]], "relaxed_in": "r²SCAN+rVV10", "starting_structure": "a measured one from the Crystallography Open Database"}, "values": {"mean_charges_e": {"Ti": 1.95, "C": -0.16, "H": 0.12, "Cl": -0.58}, "mean_basin_volumes_Å3": {"Ti": 8.8, "C": 11.0, "H": 6.2, "Cl": 33.1}}, "ground_state": {"method": "r²SCAN+rVV10", "program": "our DFT code", "energy_above_hull_meV_per_atom": 108, "magnetic_order": "none"}, "notes_on_the_results": {"notes": ["The remaining notes are on the crystal's structure and ground state.", "Its volume ends 6% smaller than in the measured structure from which it began. The calculation leaves out thermal and zero-point expansion."]}, "run_times": {"this_property": ["Our DFT code, r²SCAN+rVV10 single point with Bader charges (28 atoms, 96 k-points): 15 s on 16 vCPUs (AMD EPYC)."]}}